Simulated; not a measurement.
{"formula": "Ba5Ga5Sb", "space_group": "P-6m2", "property": "plasma frequency and Fermi velocity", "method": {"name": "r²SCAN", "program": "The DFT code and BoltzTraP2 26.3.1", "known_error": "In our tests on 28 metals, its plasma frequencies missed the measured ones by 13% in the median and were mostly too high, most of all in the magnets Fe and FeSn, at 1.7 and 2.6 times the measured."}, "notes": ["BoltzTraP2 interpolated the bands from 150 irreducible k-points. The sums over the Fermi surface are at 300 K, without spin–orbit coupling. The plasma frequency is Drude's, unscreened. All electrons are taken to have one mean free path λ, which isn't calculated. Correlations that make electrons heavier are left out."], "values": {"plasma_frequency_eV": 1.33, "rms_fermi_velocity_1e5_m_per_s": 3.12, "resistivity_times_mean_free_path_1e-16_ohm_m2": 90.3, "lowest_plasma_frequency_eV": 1.19, "highest_plasma_frequency_eV": 1.4, "resistivity_times_mean_free_path_along_best_axis_1e-16_ohm_m2": 85.4, "resistivity_times_mean_free_path_along_worst_axis_1e-16_ohm_m2": 102}, "structure": {"cell": {"a": 5.991, "c": 10.937}, "sites": [["Ba", "1a", 0, 0, 0], ["Ba", "2h", "1/3", "2/3", 0.3283], ["Ba", "2i", "2/3", "1/3", 0.2177], ["Ga", "2g", 0, 0, 0.3251], ["Ga", "3k", 0.8192, 0.1808, 0.5], ["Sb", "1c", "1/3", "2/3", 0]], "relaxed_in": "r²SCAN", "starting_structure": "a calculated one, made by putting other elements into a structure from the Materials Project or the Crystallography Open Database and relaxing it with the learned potential PET-OMat"}, "ground_state": {"method": "r²SCAN", "program": "dft", "energy_above_hull_meV_per_atom": 16, "magnetic_order": "none"}, "notes_on_the_results": {"notes": ["The plasma frequency is 1.40 eV in the ab plane and 1.19 along c, with a root mean square of 1.33. On their own k-mesh, these sums have 0.22 states per eV and atom at the Fermi level.", "The resistivity times λ is 85.4 × 10⁻¹⁶ Ω m² in the ab plane and 102 along c, with a harmonic mean of 90.3."]}, "run_times": {"this_property": ["r²SCAN single point with band energies (11 atoms, 196 k-points, bands at 30 k-points): 30 s on 4 vCPUs (AMD EPYC).", "r²SCAN single point with band energies, 4 runs (11 atoms, 196 k-points): from 15 s (bands at 64 k-points) to 40 s (bands at 320 k-points) on 16 vCPUs (AMD EPYC), summing to 1.7 min.", "BoltzTraP2, band interpolation and Boltzmann transport, 3 runs (11 atoms, 5 bands): from 2 s (30 irreducible k-points) to 3 s (150 irreducible k-points) on 4 vCPUs (AMD EPYC), summing to 8 s.", "Together these used 30 vCPU-minutes."]}}